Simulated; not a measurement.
{"formula": "CuNiCo4Se8", "space_group": "F-43m", "property": "relaxed structure and formation energy", "method": {"name": "r²SCAN", "program": "dft", "known_error": "On compounds other than oxides and halides in our tests, it missed measured formation enthalpies by 0.06 eV per atom and volumes by 1.6% on average. Its competing phases and elements may have used any of our builds. Put on one zero, their energies agreed within 0.13 meV per atom in nine of ten, but about one magnetic run in fifty ended in another state."}, "notes": ["A learned potential took the relaxation's first steps, and DFT finished it. No distortion of lower symmetry was looked for, except any that an order of spins or orbitals brings, so the crystal may be unstable against one.", "The hull is built from a list of measured and predicted phases of these elements, in the same method. Most of those were relaxed by a learned potential and then loosely by DFT, which in a few left the potential's cell as it was.", "In our tests the cohesive energies of 22 transition metals missed by 0.4 eV per atom on average, and a compound carries its elements' errors in proportion.", "The states at the Fermi level are averaged over about 0.1 eV.", "A label such as Se1 counts that element's sites, in the structure's order.", "Our list of phases has no other structure of this formula, so none was compared."], "caution": "Some of these results are doubtful; see the notes after them.", "values": {"formation_energy_eV_per_atom": -0.359, "energy_above_hull_meV_per_atom": 4, "cohesive_energy_eV_per_atom": 3.76, "band_gap_eV": 0.0, "states_at_fermi_level_per_eV_per_atom": 0.54, "unenhanced_sommerfeld_coefficient_mJ_per_K2_per_mol_of_atoms": 1.27, "density_g_per_cm3": 6.79, "volume_Å3_per_atom": 17.29, "magnetic_order": "none", "dimensions_of_bonding": 3, "is_polar": false, "nearest_neighbours_Å": {"Ni–Se": 2.3, "Cu–Se": 2.34, "Co–Se": 2.36}, "neighbours": {"Cu": "4 Se at 2.34 Å [CuSe₄ tetrahedron]", "Ni": "4 Se at 2.30 Å [NiSe₄ tetrahedron]", "Co": "6 Se (3 at 2.36 and 3 at 2.39 Å) [CoSe₆ octahedron, angles 84 to 95°]", "Se1": "1 Ni at 2.30 Å and 3 Co at 2.39 Å", "Se2": "1 Cu at 2.34 Å and 3 Co at 2.36 Å"}, "shortest_distances_of_other_pairs_Å": {"Co–Co": 3.49}, "lowest_mixture_of_other_formulas": [{"formula": "CuCo2Se4", "space_group": "Fd-3m", "share_of_atoms": 0.5, "formation_energy_eV_per_atom": -0.361, "structure_is_by_analogy": true}, {"formula": "NiCo2Se4", "space_group": "Fd-3m", "share_of_atoms": 0.5, "formation_energy_eV_per_atom": -0.364, "structure_is_by_analogy": true}], "energy_above_that_mixture_meV_per_atom": 4}, "structure": {"cell": {"a": 9.893}, "sites": [["Cu", "4a", 0, 0, 0], ["Ni", "4c", 0.25, 0.25, 0.25], ["Co", "16e", 0.6253, 0.6253, 0.6253], ["Se", "16e", 0.3842, 0.3842, 0.3842], ["Se", "16e", 0.8632, 0.8632, 0.8632]], "relaxed_in": "r²SCAN", "before_relaxation": {"source": "a guess, made by putting other elements into another crystal's structure, and relaxing or resizing it with learned potentials", "space_group": "F-43m", "cell": {"a": 9.891}, "sites": [["Cu", "4a", 0, 0, 0], ["Ni", "4c", 0.25, 0.25, 0.25], ["Co", "16e", 0.6255, 0.6255, 0.6255], ["Se", "16e", 0.3845, 0.3845, 0.3845], ["Se", "16e", 0.8636, 0.8636, 0.8636]]}}, "notes_on_the_results": {"notes": ["Through its 4 Se, Cu shares corners with 12 Co. Through its 4 Se, Ni shares corners with 12 Co. Through its 6 Se, Co shares edges with 6 Co, and corners with 3 Cu and 3 Ni.", "The formation energy is relative to fcc Cu, ferromagnetic fcc Ni, ferromagnetic fcc Co (lower in r²SCAN than its usual form) and trigonal Se.", "The relaxed crystal is itself among the listed phases, one built by analogy with a form of CuNiCo₄S₈.", "Weak moments appear on a coarse mesh of k-points, but not on the finest. That is from parallel spins. Another start keeps up to 0.27 μB on an atom in its final run, but isn't counted as lower."]}, "run_times": {"relaxation_and_ground_state": ["The learned potential PET-OMat, first guess at the structure, which DFT may not use (14 atoms): 9 s on 4 vCPUs (AMD EPYC).", "r²SCAN single point, 22 runs (14 atoms): from 16 s (6×6×6 k-mesh, light settings) to 52 s (7×7×7 k-mesh, spin-polarised) on 4 vCPUs (AMD EPYC), summing to 12 min.", "r²SCAN single point, 20 runs (spin-polarised): from 14 s (28 atoms, 49 k-points, light settings) to 3.2 min (28 atoms, 108 k-points, light settings) on 16 vCPUs (AMD EPYC), summing to 18 min.", "r²SCAN relaxation (14 atoms, 6×6×6 k-mesh, spin-polarised, 5 steps): 22 s on 16 vCPUs (AMD EPYC).", "r²SCAN single point with band energies (14 atoms, 6×6×6 k-mesh, bands at 45 k-points): 33 s on 4 vCPUs (AMD EPYC).", "Together these used 5.9 vCPU-hours."]}}